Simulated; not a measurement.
{"formula": "CaMg2", "space_group": "P6_3/mmc", "property": "the formation energy and the cohesive energy", "method": {"name": "the RPA on formation and cohesion, starting from the crystal as relaxed in r²SCAN", "program": "VASP 6.6.1", "as_run": ["VASP calculated the energy by the RPA, with exact exchange, on r²SCAN's orbitals, for the structure that r²SCAN relaxed, and moved no atom."], "by_quantity": ["formation energy, cohesive energy: RPA"], "in_general": "Exact exchange plus correlation in the random-phase approximation (RPA), on r²SCAN's orbitals, for the relaxed crystal, its elements and most free atoms, without vibrations. It takes metals and magnets. In our tests it missed 41 measured formation enthalpies by 0.05 eV per atom on average, and r²SCAN by 0.07. Twelve light insulators' cohesive energies were 0.1 to 0.4 eV per atom below the measurements in Goldzak et al. (2022). VASP gives the exchange and correlation energies. In a second check, our DFT code repeats them for the crystal and most elements, but no free atom. Our own scripts combine and extrapolate runs with several cutoffs, k-meshes, boxes and frozen cores.", "caveats": ["The error is judged from the changes with the k-mesh and from tests against a second program. The cohesive energy's error also has an allowance for the free atoms, which is largest, and partly a guess, for an open d shell. Both errors leave out the RPA's own error.", "The RPA's orbitals, r²SCAN's and not PBEsol's, were chosen here partly because they matched measured energies and volumes slightly better, in tests that may have included this crystal."]}, "notes": ["VASP calculated the energy by the RPA, with exact exchange, on r²SCAN's orbitals, for the structure that r²SCAN relaxed, and moved no atom.", "The error is judged from the changes with the k-mesh and from tests against a second program. The cohesive energy's error also has an allowance for the free atoms, which is largest, and partly a guess, for an open d shell. Both errors leave out the RPA's own error. Between two forms of one formula the elements cancel, which usually leaves an error of 0.01 to 0.025 eV per atom. The calculations went as far as 32 k-points for CaMg₂, with reduced cutoffs on the finest mesh."], "values": {"formation_energy_by_the_RPA_in_eV_per_atom": -0.11, "cohesive_energy_by_the_RPA_in_eV_per_atom": 1.54}, "structure": {"cell": {"a": 6.232, "c": 10.083}, "sites": [["Ca", "4f", "1/3", "2/3", 0.0619], ["Mg", "2a", 0, 0, 0], ["Mg", "6h", 0.8315, 0.663, 0.25]], "relaxed_in": "r²SCAN", "starting_structure": "a measured one from the Crystallography Open Database"}, "notes_on_the_results": {"notes": ["Formation energy by the RPA: −0.11 ± 0.04 eV per atom, from fcc Ca (space group Fm-3m) and hcp Mg (space group P6_3/mmc), whose energies were found beforehand. Solid Ca and Mg are as r²SCAN+rVV10 relaxed them.", "r²SCAN itself gives a formation energy of −0.132 eV per atom.", "Cohesive energy by the RPA: 1.54 ± 0.05 eV per atom, from free atoms, without zero-point motion. For comparison, it gives 1.56 for fcc Ca and 1.37 for hcp Mg, in eV per atom.", "r²SCAN itself gives a cohesive energy of 1.97 eV per atom."], "on_the_method": {"uncertainty_of_the_calculation": {"formation energy": "0.04 eV per atom", "cohesive energy": "0.05 eV per atom"}}}, "run_times": {"this_calculation": ["Choice of k-meshes: 1 s on 4 vCPUs (AMD EPYC).", "VASP, r²SCAN ground state (12 atoms, 864 k-points): 9.5 min on 16 vCPUs (AMD EPYC).", "VASP, RPA@r²SCAN total energy with its ground state (12 atoms, 2×2×2 k-mesh, 540 eV cutoff, all bands, 360 eV response cutoff): 18 h on 32 vCPUs (AMD EPYC).", "VASP, RPA@r²SCAN total energy at reduced cutoffs with its ground state (12 atoms, 2×2×2 k-mesh, 400 eV cutoff, bands to 151 eV, 103 eV response cutoff): 12 min on 16 vCPUs (Intel Xeon).", "VASP, RPA@r²SCAN total energy at reduced cutoffs with its ground state, 2 runs (12 atoms, 400 eV cutoff, bands to 151 eV, 103 eV response cutoff): 22 min (18 k-points) and 51 min (32 k-points) on 32 vCPUs (AMD EPYC).", "Together these used 608 vCPU-hours."]}}